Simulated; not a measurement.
{"material": "amorphous Sb₅₁S₄₉", "family": "infrared chalcogenide glasses", "design": {"base": "Sb", "second": "S", "second_percent": 49, "third": null, "third_percent": 0, "fourth": null, "fourth_percent": 0}, "nominal_atomic_percent": {"S": 49.0, "Sb": 51.0}, "method": "One cell of this glass, which learned potentials quenched from the melt and DFT then relaxed. One cell's values scatter about the glass's. The melts were cooled under a load, which was chosen to bring six trial glasses near their measured densities. So fast a quench leaves more disorder than a real glass has, and the composition may really crystallise or unmix. VASP then calculated the cells in r²SCAN+rVV10 at one k-point, without spin. A cell counts as relaxed if no force is over 0.15 eV/Å. A learned potential proposes how the ions follow a strain or a field, and directions in which it slides are pinned. That can leave one cell's modulus a fifth too high. The moduli are Voigt's averages, an upper bound. Neighbours are counted within 0.4 Å of the sum of their covalent radii but not across four-membered rings, and their means are over the atoms. The mean bond length averages each kind of bond's median. The formation energy is from the elements' crystals and molecules, whose runs had their own cutoff and k-meshes, with no correction. The electrons' responses are plain r²SCAN's. The spectrum is of independent electrons on a finer mesh, with the empty bands raised by HSE06's shift. Tauc's line is fitted where α is 100,000 to 400,000 per cm. The index is at 1550 nm, from that spectrum alone. The index leaves out the defects' absorption, below the Tauc gap or under 0.25 eV in r²SCAN. A nearly gapless cell's index can be a fifth from the others'.", "check_against_measurements": {"summary": "Against measurements on chalcogenide films and glasses, this method's mean error, and its root-mean-square error in a change, were: density 3% low and 4% (32 cases, and 1 with no value); Young's modulus 14% low and 20% (32 cases); index 7% high and 11% (18 cases); dielectric constant κ 4% high and 24% (8 cases, and 2 with no value); Tauc gap 22% low and 29% (27 cases). Over amorphous materials of all sorts, they were 1% high and 2% for 50 bond lengths, and 1% high and 13% for 53 coordination numbers. Between like materials the Tauc gap did no better than predicting no change. There were too few cases to judge dielectric constant κ. No formation energy or thermal conductivity was compared.", "properties": {"density": {"bar": "met", "least_change_taken_as_resolved": "10%"}, "Young's modulus": {"bar": "missed, with an error in a change of 20%, against a bar of 13% and 44% for predicting no change", "least_change_taken_as_resolved": "22%"}, "refractive index": {"bar": "missed, with an error in a change of 11%, against a bar of 3.5% and 22% for predicting no change", "least_change_taken_as_resolved": "13%"}, "mean bond length": {"bar": "missed, with an error in a change of 2.7% among films, against a bar of 2% and 22% for predicting no change", "least_change_taken_as_resolved": "4%"}, "mean coordination number": {"bar": "missed, with an error in a change of 13% (15% among films), against a bar of 10% and 69% for predicting no change", "least_change_taken_as_resolved": "17%"}}, "failed": {"Tauc gap, between like materials": "an error in a change of 29%, against a bar of 9% and 24% for predicting no change"}}, "atoms_in_the_cell": {"S": 50, "Sb": 52}, "density_g_per_cm3": 4.606, "youngs_modulus_gpa": 25.405, "mean_coordination": 2.569, "mean_bond_length_angstrom": 2.591, "formation_energy_ev_per_atom": -0.145, "refractive_index": 3.406, "tauc_gap_ev": 1.188, "bulk_modulus_gpa": 19.59, "shear_modulus_gpa": 9.894, "hse06_gap_between_levels_at_gamma_ev": 0.962, "failures": ["It gave no response to a field. The electrons didn't reach self-consistency."], "structure_from_the_learned_potential": {"cubic_cell_side_angstrom": 14.157, "positions_angstrom": {"S": [[2.358, 4.146, 3.232], [10.05, 9.023, 11.086], [2.537, 9.533, 9.481], [1.886, 8.821, 1.567], [5.731, 3.092, 13.636], [12.256, 0.366, 4.101], [1.683, 7.191, 4.59], [8.442, 8.585, 5.176], [5.481, 4.472, 9.785], [10.996, 3.456, 8.927], [10.628, 7.879, 2.479], [4.763, 5.971, 0.698], [12.813, 3.665, 12.151], [12.31, 14.145, 13.397], [7.876, 11.942, 9.686], [13.61, 10.705, 3.334], [13.309, 0.467, 10.09], [1.659, 3.143, 14.003], [1.811, 0.744, 2.606], [6.314, 0.35, 1.921], [13.169, 8.868, 14.133], [3.673, 11.912, 2.236], [13.272, 5.503, 1.222], [0.658, 4.646, 6.995], [2.757, 1.823, 5.832], [8.972, 3.424, 11.936], [6.751, 7.152, 8.231], [10.829, 2.876, 1.333], [4.787, 11.13, 12.232], [8.758, 1.878, 4.212], [3.587, 14.065, 13.597], [8.379, 4.73, 6.159], [0.929, 11.95, 11.947], [4.741, 14.053, 7.592], [10.556, 13.305, 7.164], [2.312, 12.481, 5.314], [4.516, 4.659, 6.425], [0.809, 10.058, 6.546], [11.876, 4.072, 4.407], [2.582, 2.347, 9.104], [4.34, 7.56, 11.413], [13.566, 1.325, 7.058], [6.981, 8.645, 13.635], [13.32, 8.986, 9.659], [5.137, 8.718, 2.887], [4.454, 8.629, 6.129], [6.065, 3.89, 3.328], [1.849, 5.313, 10.385], [8.395, 5.494, 0.619], [5.829, 11.741, 4.749]], "Sb": [[6.154, 9.317, 11.393], [9.81, 11.553, 4.078], [5.888, 0.925, 10.919], [8.537, 3.905, 9.481], [4.56, 12.679, 10.027], [4.621, 8.418, 0.508], [0.567, 10.851, 8.93], [8.162, 8.051, 2.754], [7.605, 1.28, 8.634], [4.067, 13.594, 4.075], [9.648, 3.994, 3.261], [8.011, 12.885, 5.863], [11.021, 9.639, 8.906], [11.476, 1.984, 11.227], [7.843, 10.583, 7.591], [10.785, 8.321, 0.051], [6.822, 6.782, 5.809], [10.431, 13.864, 2.545], [13.049, 3.278, 2.325], [2.347, 14.026, 7.26], [4.947, 10.913, 6.949], [9.441, 6.636, 10.914], [7.63, 1.921, 0.536], [11.245, 1.435, 6.072], [4.424, 6.315, 8.393], [0.752, 7.512, 6.893], [3.312, 2.529, 1.598], [12.392, 7.461, 5.464], [10.429, 7.156, 7.57], [12.726, 12.722, 11.474], [9.876, 11.082, 13.957], [1.476, 5.551, 0.417], [12.244, 12.282, 0.994], [6.803, 2.946, 5.489], [2.344, 8.952, 11.905], [2.943, 9.329, 3.976], [4.303, 5.516, 4.053], [3.755, 3.28, 11.057], [12.554, 10.367, 5.51], [0.55, 2.736, 5.391], [0.428, 3.573, 9.255], [2.24, 13.988, 11.42], [1.887, 13.034, 0.997], [6.545, 5.412, 13.198], [7.875, 13.977, 12.691], [9.684, 13.647, 9.521], [5.937, 12.646, 0.272], [8.023, 10.88, 1.982], [10.413, 5.246, 13.264], [11.925, 5.728, 9.612], [13.784, 8.355, 2.377], [0.448, 6.653, 11.993]]}}, "structure_relaxed_by_dft": {"cubic_cell_side_angstrom": 14.195, "positions_angstrom": {"S": [[2.454, 4.044, 3.184], [9.955, 9.048, 11.17], [2.495, 9.391, 9.576], [1.86, 8.868, 1.599], [5.988, 2.953, 13.674], [12.245, 0.364, 4.167], [1.715, 7.154, 4.606], [8.43, 8.641, 5.199], [5.406, 4.233, 9.438], [10.946, 3.722, 8.761], [10.679, 7.701, 2.599], [4.895, 5.868, 0.719], [12.75, 3.749, 12.018], [12.531, 0.049, 13.438], [7.779, 11.989, 9.728], [13.578, 10.774, 3.384], [13.741, 0.086, 10.013], [1.802, 3.182, 13.951], [1.878, 0.717, 2.434], [6.56, 0.238, 2.07], [13.14, 8.898, 0.06], [3.71, 11.9, 2.19], [13.468, 5.493, 1.402], [0.984, 4.625, 7.105], [2.749, 1.782, 5.81], [8.987, 3.44, 11.654], [6.736, 7.184, 8.234], [10.951, 2.92, 1.434], [4.674, 11.08, 12.338], [8.812, 1.92, 4.22], [3.991, 0.031, 13.661], [8.41, 4.743, 6.175], [0.786, 11.706, 11.889], [4.598, 14.028, 7.641], [10.432, 13.399, 7.194], [2.219, 12.513, 5.194], [4.534, 4.684, 6.315], [0.946, 10.046, 6.623], [11.979, 4.093, 4.523], [2.344, 2.052, 9.525], [4.371, 7.483, 11.43], [13.549, 1.397, 7.084], [6.978, 8.596, 13.696], [13.277, 9.077, 9.726], [5.135, 8.713, 2.866], [4.499, 8.595, 6.136], [6.196, 3.975, 3.272], [1.749, 5.372, 10.369], [8.524, 5.468, 0.658], [5.755, 11.747, 4.785]], "Sb": [[6.097, 9.366, 11.475], [9.837, 11.636, 4.126], [5.915, 0.898, 10.978], [8.381, 4.008, 9.214], [4.296, 12.894, 9.925], [4.667, 8.329, 0.483], [0.644, 10.917, 9.173], [8.231, 8.069, 2.778], [7.441, 1.326, 8.527], [4.03, 13.611, 3.995], [9.751, 4.051, 3.324], [7.927, 12.981, 5.838], [10.98, 9.753, 9.05], [11.164, 2.363, 10.999], [7.773, 10.702, 7.604], [10.748, 8.392, 0.207], [6.791, 6.871, 5.799], [10.43, 13.96, 2.552], [13.169, 3.266, 2.461], [2.188, 14.017, 7.146], [4.883, 10.905, 6.981], [9.501, 6.584, 11.113], [7.865, 1.781, 0.663], [11.205, 1.494, 6.083], [4.407, 6.283, 8.34], [0.883, 7.518, 6.957], [3.454, 2.474, 1.492], [12.509, 7.492, 5.595], [10.493, 7.303, 7.607], [12.717, 12.684, 11.566], [9.637, 11.449, 13.989], [1.579, 5.55, 0.442], [12.188, 12.393, 0.91], [6.811, 2.985, 5.443], [2.369, 8.862, 11.988], [2.919, 9.313, 3.939], [4.32, 5.518, 3.944], [3.939, 3.171, 11.111], [12.802, 10.398, 5.663], [0.551, 2.819, 5.475], [0.288, 3.66, 9.341], [1.79, 0.002, 11.2], [2.134, 13.122, 0.752], [6.674, 5.318, 13.271], [8.16, 13.866, 12.877], [9.511, 13.786, 9.526], [5.938, 12.749, 0.257], [7.989, 10.907, 2.11], [10.679, 5.612, 13.556], [11.951, 5.905, 9.685], [13.802, 8.43, 2.443], [0.442, 6.606, 12.071]]}}, "run_times": ["melt and quench on a learned NEP in LAMMPS, and an anneal on PET-MAD-S 1.6, 6 runs (98 to 102 atoms): 1,116 to 1,176 s each on 4 vCPUs (AMD EPYC).", "r²SCAN+rVV10 relaxation in VASP, 6 runs (98 to 102 atoms): 491 to 2,102 s each on 16 vCPUs (AMD EPYC, Intel Xeon).", "r²SCAN response to a field in VASP, 2 runs (98 to 102 atoms): 1,915 to 2,545 s each on 16 vCPUs (AMD EPYC).", "r²SCAN+rVV10 force constants in VASP, 2 runs (98 to 102 atoms): 642 to 968 s each on 16 vCPUs (AMD EPYC).", "r²SCAN+rVV10 elastic constants in VASP, 6 runs (98 to 102 atoms): 808 to 1,222 s each on 16 vCPUs (AMD EPYC).", "HSE06 levels in VASP, 4 runs (98 to 102 atoms): 150 to 200 s each on 16 vCPUs (AMD EPYC, Intel Xeon).", "r²SCAN optical spectrum in VASP, 4 runs (98 to 102 atoms): 401 to 759 s each on 16 vCPUs (AMD EPYC, Intel Xeon).", "r²SCAN response to a field in VASP, with no result, 2 runs: 6,094 to 6,152 s each on 16 vCPUs (AMD EPYC)."]}